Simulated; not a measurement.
{"formula": "C15H19NO4", "space_group": "P-1", "property": "refractive index and optical absorption", "method": {"name": "r²SCAN+rVV10 by independent particles, moved to HSE06's gap, without excitons, local fields, phonons or spin–orbit coupling", "program": "dft", "known_error": "In our tests on three crystals of molecules or rare-gas atoms the refractive index was 6 to 9% too high, partly because their relaxed cells are denser than the measured ones."}, "notes": ["Local fields, which are strong in a molecule or a molecular ion, would lower the index most along its bonds, and can halve the birefringence, though they hardly changed a carbonate's.", "The onsets rest on HSE06's gap, which is too narrow in such crystals, and leave out excitons, which lower a real edge and so take back much of that error, or reverse it. In our two tests, that gap lay 0.3 and 0.4 eV above the measured edge of absorption.", "Coordinates of k are in the reciprocal axes of the conventional cell.", "The remaining notes are on the crystal's structure and ground state.", "In a crystal of molecules, the gap in r²SCAN+rVV10 was typically 35 to 45% narrower than by G₀W₀ in our tests."], "values": {"refractive_index_at_long_wavelengths": 1.72, "electronic_permittivity": 2.95, "refractive_index_at_589_nm": 1.75, "refractive_index_at_589_nm_by_polarisation": {"at 38° from b": 1.58, "nearly perpendicular to the bc plane": 1.79, "at 29° from c": 1.87}, "birefringence_at_long_wavelengths": 0.251, "birefringence_at_589_nm": 0.289, "abbe_number": 27, "onset_of_direct_absorption_at_1_per_μm_eV": 4.42, "onset_above_band_gap_eV": 0.08, "onset_of_direct_absorption_at_10_per_μm_eV": 4.54, "direct_absorption_at_589_nm_per_μm": 0, "efficiency_of_an_ideal_solar_cell_0.5_μm_thick_by_direct_absorption_percent": 0.0}, "structure": {"cell": {"a": 7.205, "b": 8.173, "c": 11.488, "alpha": 100.84, "beta": 97.22, "gamma": 104.3}, "sites": [["C", "2i", -0.0054, 0.1835, 0.0836], ["C", "2i", 0.0176, 0.6255, 0.183], ["C", "2i", 0.0806, 0.7975, 0.4407], ["C", "2i", 0.077, 0.2781, 0.0028], ["C", "2i", 0.1137, 0.1514, 0.1763], ["C", "2i", 0.1431, 0.6374, 0.3971], ["C", "2i", 0.1948, 0.6261, 0.2709], ["C", "2i", 0.279, 0.3414, 0.0187], ["C", "2i", 0.2934, 0.9513, 0.8519], ["C", "2i", 0.3128, 0.6241, 0.4871], ["C", "2i", 0.3152, 0.2136, 0.1896], ["C", "2i", 0.3879, 0.7556, 0.269], ["C", "2i", 0.3978, 0.3088, 0.1119], ["C", "2i", 0.4471, 0.2538, 0.6369], ["C", "2i", 0.5002, 0.761, 0.4884], ["H", "2i", 0.0252, 0.0899, 0.4337], ["H", "2i", 0.0168, 0.5283, 0.3926], ["H", "2i", 0.0513, 0.0752, 0.2362], ["H", "2i", 0.1956, 0.7577, 0.0873], ["H", "2i", 0.2129, 0.4957, 0.2438], ["H", "2i", 0.2475, 0.0665, 0.8418], ["H", "2i", 0.259, 0.858, 0.7648], ["H", "2i", 0.2752, 0.6336, 0.577], ["H", "2i", 0.331, 0.4946, 0.4583], ["H", "2i", 0.3401, 0.4135, 0.9563], ["H", "2i", 0.315, 0.152, 0.6357], ["H", "2i", 0.3713, 0.8871, 0.2847], ["H", "2i", 0.4069, 0.1867, 0.2616], ["H", "2i", 0.4282, 0.7261, 0.1801], ["H", "2i", 0.3803, 0.2515, 0.4485], ["H", "2i", 0.4489, 0.9883, 0.8866], ["H", "2i", 0.4125, 0.3772, 0.6642], ["H", "2i", 0.4453, 0.6413, 0.8763], ["H", "2i", 0.4827, 0.89, 0.5222], ["O", "2i", 0.0142, 0.8001, 0.5427], ["O", "2i", 0.0896, 0.9158, 0.3874], ["O", "2i", 0.1474, 0.444, 0.8034], ["O", "2i", 0.2028, 0.873, 0.9386], ["N", "2i", 0.055, 0.7016, 0.0896]], "relaxed_in": "r²SCAN+rVV10", "starting_structure": "a measured one from the Crystallography Open Database"}, "ground_state": {"method": "r²SCAN+rVV10", "program": "dft", "energy_above_hull_meV_per_atom": 141, "magnetic_order": "none"}, "notes_on_the_results": {"notes": ["Every transition is moved up by 0.84 eV, which makes the least direct gap 4.42 eV, as in HSE06. The band gap in HSE06 is 4.34 eV, and without phonons nothing is absorbed between the two.", "The transition across r²SCAN+rVV10's least direct gap, at the zone-boundary point k = (0.5, −0.5, 0.5), is weak: its Kane energy 2|p|²/m is 0.21 eV, as a mean over polarisations. The first transition at that point whose mean Kane energy is 1 eV or more lies 0.28 eV higher.", "Some polarisation reaches 1 per μm at 4.42 eV, and at 4.82 eV all of them do, a spread of 0.40 eV. The first polarisation lies at 38° from c and the last at 36° from b, 85° apart.", "Up to 11 eV, the mean ε₂, smoothed by 0.1 eV, has 5 peaks, of which the lowest in energy and the most prominent are 2.6 at 4.8 eV, 2.1 at 5.4 eV, 1.9 at 6.2 eV and 1.6 at 8.0 eV.", "The remaining notes are on the crystal's structure and ground state.", "Its volume ends 6% smaller than in the measured structure from which it began. The calculation leaves out thermal and zero-point expansion."]}, "run_times": {"this_property": ["HSE06 single point with band energies (78 atoms, 12 k-points, bands at 7 k-points): 46 s on 32 vCPUs (Intel Xeon).", "r²SCAN+rVV10 single point with independent-particle optics (78 atoms, 30 k-points, 276 bands, k·p interpolation between the k-points): 35 s on 16 vCPUs (AMD EPYC).", "r²SCAN+rVV10 single point with independent-particle optics (78 atoms, 30 k-points, 1 k-point for the optics, 111 empty bands): 25 s on 16 vCPUs (AMD EPYC).", "Together these used 41 vCPU-minutes."]}}